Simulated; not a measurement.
{"material": "amorphous SiO₂/largely crystalline HfO₂ with an oxide layer of 75% Lu and 25% W", "family": "dipole layers between amorphous silica and largely crystalline hafnia", "design": {"dopant": "W", "codopant": "Lu", "share": 75}, "added_cations_1e14_per_cm2": {"Lu": 5.44, "W": 1.81}, "method": "Learned potentials made this structure. NEP89 quenched the two films, and PET-MAD relaxed them, and then, with every mass set to 25 u, melted the middle of the stack at 5000 K, held it at 3200 K for 4.5 ps, cooled it to 1400 K in 9 ps and then to 100 K, and relaxed it. r²SCAN at 500 eV (PAW, Γ point, dipole correction) then relaxed it for up to 12 steps, towards 0.12 eV/Å. Atoms tagged 0 stayed where the potentials put them, and those tagged 2 moved as one body. The undoped stacks' and crystalline oxides' values were calculated beforehand in the DFT code, with the same PAW files. A threshold shift is the vacuum step of a blank, which is the same stack with a layer of HfO₂, less this stack's.", "check_against_measurements": "This method missed its check: for six elements, differences between mean shifts were 0.32 V off, where 0.25 was allowed and predicting no change gives 0.44. That supports a large change's direction, and not its size. The other quantities are unchecked. No measured shift was compared for Lu. No measured shift was compared for W.", "limits": "There is no silicon channel, gate metal or fixed charge, and the layer was put at the interface by hand. The potentials have no explicit long-range electrostatics. PET-MAD's energies favour large dipoles more than r²SCAN's do, so it probably exaggerates differences between layers. The slab's free faces can set its gap. The melt's height is fixed by an assumed volume for each oxide, which the added thickness mostly repeats.", "note": "This is one small glass. Its step scatters from glass to glass by 0.6 to 1.2 V, depending on the layer, so only the mean of many is a prediction. A state's shares are as the DFT code divides it among the atoms, and another division would give other shares.", "zero_of_the_shifts": "The blank only adds HfO₂ to HfO₂, which should shift nothing, yet its vacuum step lies 0.26 ± 0.05 V from that of the stack with no layer, for an unknown cause. So the zero of these shifts is unsure by about that much, and those from the blank were mostly more negative than the measured ones. This layer's mean shift is negative from the blank and positive from the stack with no layer, so the calculation doesn't show which way it moves a threshold.", "threshold_shift_of_all_cells_V": {"mean": -0.104, "standard_error": 0.07, "cells": 127, "mean_from_the_stack_with_no_layer": 0.164}, "r2SCAN": {"vacuum_step_hafnia_less_silica_eV": -1.307, "slab_gap_eV": 3.638, "highest_filled_state_shares": {"O": 0.93, "Si": 0.0, "Hf": 0.05, "W": 0.0, "Lu": 0.02}, "lowest_empty_state_shares": {"O": 0.41, "Si": 0.0, "Hf": 0.05, "W": 0.52, "Lu": 0.02}, "threshold_shift_V": -0.186, "largest_force_left_eV_per_angstrom": 0.595, "dopants": {"Lu": {"effective_coordination_number": 4.65, "oxygen_bond_angstrom": 2.176, "share_of_its_oxygens_on_Si": 0.3, "share_of_its_oxygens_on_Hf": 0.7}, "W": {"effective_coordination_number": 4.17, "oxygen_bond_angstrom": 1.81, "share_of_its_oxygens_on_Si": 0.0, "share_of_its_oxygens_on_Hf": 0.56}}, "Si_O_Si_bridges": 43, "oxygens_on_one_Si": 10, "O_O_bonds": 0}, "HSE06_on_that_structure": {"vacuum_step_hafnia_less_silica_eV": -1.389, "slab_gap_eV": 4.673}, "structure_from_the_learned_potentials": {"cell_angstrom": [10.5, 10.5, 30.0], "elements": "O Si Si O O Si Si O O Si O O Si O O O O O Si O O O O O O O O O Si O O Si O O O Si Si O O O Si O O O Si O O Si O O Si Si Si O Si O O O O Si O O Si Si Si O Si Si O O O O Hf Hf O Hf Hf O O O Hf Hf O O O O O O O O O O Hf O O O Hf Hf Hf O O O O O O Hf O Hf O O O O O O O O O Hf Hf Hf O O O Hf O O O Hf O O Hf Hf Hf O O Hf O O Hf O O Hf O Hf W O O W Lu O Lu Lu O O O Lu O Lu O O O Lu O O O O O", "tags": "10001011111010010011000010101010111011110000100001011100011010100010011012111211221212221212222112122111222112121122222121111112121121222211112211111111111111111111111", "positions_angstrom": [[10.492, 0.28, 10.077], [2.773, 7.508, 6.316], [5.548, 6.995, 7.12], [3.584, 1.217, 8.061], [2.429, 1.077, 10.37], [3.217, 6.475, 8.826], [0.024, 4.559, 10.619], [9.188, 1.039, 14.501], [4.651, 10.206, 9.957], [5.331, 7.929, 12.824], [8.389, 2.341, 9.645], [2.497, 7.604, 7.916], [8.849, 2.492, 13.922], [8.548, 8.969, 6.158], [0.393, 4.509, 6.895], [1.906, 9.527, 14.636], [6.854, 7.806, 7.632], [10.115, 5.268, 9.258], [3.833, 1.048, 9.622], [4.143, 8.91, 13.503], [9.142, 8.653, 8.728], [6.147, 5.694, 6.359], [2.276, 0.732, 5.929], [8.913, 0.657, 7.695], [10.146, 3.45, 13.865], [10.33, 0.14, 5.551], [0.864, 1.564, 12.402], [8.212, 4.478, 7.602], [0.921, 1.454, 10.803], [4.796, 1.503, 5.779], [9.114, 4.317, 11.37], [2.027, 4.667, 6.848], [2.83, 6.873, 10.325], [6.034, 8.651, 11.541], [4.738, 2.299, 10.112], [0.05, 9.358, 9.149], [5.34, 3.747, 9.796], [0.693, 3.083, 10.365], [5.858, 0.657, 12.128], [1.77, 7.927, 12.539], [6.69, 4.342, 7.059], [7.545, 0.778, 5.435], [4.416, 7.71, 6.164], [2.776, 3.269, 6.439], [6.0, 10.155, 10.896], [5.593, 3.934, 8.202], [2.401, 5.958, 5.881], [9.656, 5.201, 7.71], [9.346, 6.672, 7.099], [8.015, 2.334, 12.436], [8.824, 0.057, 6.163], [4.199, 5.083, 12.118], [2.655, 8.23, 13.878], [0.67, 8.251, 10.16], [1.202, 10.078, 6.256], [2.55, 5.073, 8.337], [4.798, 6.534, 8.48], [0.745, 5.781, 11.407], [6.688, 3.883, 10.668], [6.364, 1.635, 6.192], [2.783, 4.47, 12.611], [6.475, 1.238, 7.774], [8.068, 3.149, 11.022], [3.366, 1.736, 6.546], [7.773, 1.135, 8.758], [0.888, 9.844, 7.847], [1.47, 7.224, 11.12], [8.456, 7.984, 7.424], [6.737, 3.186, 5.947], [4.353, 4.797, 10.51], [7.254, 0.051, 9.894], [1.851, 8.677, 5.663], [4.64, 3.722, 19.971], [4.568, 2.144, 24.139], [4.703, 8.893, 19.407], [7.713, 3.238, 20.499], [9.467, 5.575, 19.184], [2.816, 0.996, 24.563], [5.46, 4.708, 15.791], [4.419, 6.656, 12.352], [2.814, 10.062, 23.036], [6.32, 10.06, 23.034], [2.028, 3.951, 15.393], [4.567, 3.397, 22.558], [3.345, 1.888, 13.618], [6.319, 8.688, 24.504], [9.817, 8.686, 24.516], [8.078, 8.649, 22.553], [6.038, 2.139, 20.442], [2.815, 6.248, 24.565], [2.875, 6.817, 17.608], [4.567, 0.673, 22.748], [9.815, 4.807, 23.04], [8.067, 5.925, 22.745], [6.318, 0.995, 24.562], [5.134, 1.697, 15.46], [1.221, 8.744, 20.368], [4.567, 7.395, 24.136], [1.678, 3.116, 13.529], [1.059, 8.649, 22.553], [8.069, 3.399, 22.556], [4.419, 5.783, 19.523], [9.556, 4.633, 20.896], [3.46, 2.058, 19.866], [1.066, 0.676, 22.747], [2.814, 4.808, 23.043], [4.566, 5.922, 22.75], [1.336, 3.19, 17.18], [6.283, 4.63, 20.975], [6.318, 3.437, 24.51], [1.694, 1.352, 16.039], [8.069, 0.676, 22.744], [7.55, 1.613, 17.468], [2.613, 10.291, 20.991], [1.066, 3.398, 22.56], [2.813, 8.688, 24.504], [6.317, 6.247, 24.563], [8.069, 2.143, 24.138], [6.317, 4.809, 23.04], [3.282, 0.559, 15.17], [4.568, 8.647, 22.553], [6.552, 10.012, 20.934], [5.378, 3.335, 18.19], [7.971, 8.783, 20.468], [0.662, 2.174, 18.868], [4.053, 9.979, 16.597], [0.443, 6.926, 19.79], [8.068, 7.395, 24.136], [0.506, 4.93, 18.173], [9.813, 3.435, 24.514], [3.456, 8.685, 17.869], [4.835, 7.294, 20.679], [1.064, 7.396, 24.137], [2.634, 4.387, 20.806], [9.814, 6.243, 24.565], [9.817, 10.057, 23.038], [9.817, 0.992, 24.565], [1.064, 5.924, 22.749], [6.236, 2.906, 16.557], [6.824, 7.247, 20.613], [1.782, 9.351, 18.554], [2.224, 5.76, 19.282], [2.817, 3.438, 24.515], [1.066, 2.142, 24.142], [7.969, 7.699, 16.801], [9.812, 0.107, 17.614], [9.025, 8.745, 15.824], [9.248, 1.703, 18.113], [6.807, 5.356, 14.373], [9.849, 9.543, 20.844], [3.446, 5.402, 16.091], [1.618, 2.181, 20.717], [7.514, 3.188, 14.713], [6.412, 7.329, 13.842], [6.329, 8.226, 16.891], [5.536, 2.211, 13.364], [5.39, 4.335, 12.973], [4.678, 0.447, 20.332], [2.763, 7.396, 20.58], [8.556, 7.57, 18.575], [8.872, 1.629, 19.923], [10.48, 10.372, 15.538], [2.871, 6.984, 14.836], [8.202, 4.071, 18.716], [9.844, 2.823, 16.786], [2.877, 4.19, 17.99], [8.044, 6.072, 16.102]]}, "structure_after_r2SCAN": {"cell_angstrom": [10.5, 10.5, 30.0], "elements": "O Si Si O O Si Si O O Si O O Si O O O O O Si O O O O O O O O O Si O O Si O O O Si Si O O O Si O O O Si O O Si O O Si Si Si O Si O O O O Si O O Si Si Si O Si Si O O O O Hf Hf O Hf Hf O O O Hf Hf O O O O O O O O O O Hf O O O Hf Hf Hf O O O O O O Hf O Hf O O O O O O O O O Hf Hf Hf O O O Hf O O O Hf O O Hf Hf Hf O O Hf O O Hf O O Hf O Hf W O O W Lu O Lu Lu O O O Lu O Lu O O O Lu O O O O O", "tags": "10001011111010010011000010101010111011110000100001011100011010100010011012111211221212221212222112122111222112121122222121111112121121222211112211111111111111111111111", "positions_angstrom": [[10.458, 0.281, 10.053], [2.773, 7.508, 6.316], [5.548, 6.995, 7.12], [3.584, 1.217, 8.061], [2.412, 1.089, 10.336], [3.217, 6.475, 8.826], [-0.004, 4.575, 10.653], [8.992, 0.842, 14.151], [4.644, 10.194, 9.917], [5.402, 7.864, 12.71], [8.384, 2.388, 9.57], [2.497, 7.604, 7.916], [8.832, 2.368, 13.737], [8.548, 8.969, 6.158], [0.393, 4.509, 6.895], [2.08, 9.478, 14.526], [6.854, 7.806, 7.632], [10.115, 5.268, 9.258], [3.831, 1.047, 9.62], [4.267, 8.887, 13.445], [9.142, 8.653, 8.728], [6.147, 5.694, 6.359], [2.276, 0.732, 5.929], [8.913, 0.657, 7.695], [10.181, 3.243, 13.673], [10.33, 0.14, 5.551], [0.918, 1.254, 12.447], [8.212, 4.478, 7.602], [0.911, 1.367, 10.849], [4.796, 1.503, 5.779], [9.05, 4.385, 11.336], [2.027, 4.667, 6.848], [2.826, 6.877, 10.322], [6.027, 8.532, 11.366], [4.749, 2.29, 10.137], [0.05, 9.358, 9.149], [5.31, 3.753, 9.779], [0.666, 3.062, 10.6], [5.873, 0.493, 12.125], [1.859, 7.775, 12.61], [6.69, 4.342, 7.059], [7.545, 0.778, 5.435], [4.416, 7.71, 6.164], [2.776, 3.269, 6.439], [6.005, 10.082, 10.834], [5.593, 3.934, 8.202], [2.401, 5.958, 5.881], [9.656, 5.201, 7.71], [9.346, 6.672, 7.099], [7.962, 2.312, 12.268], [8.824, 0.057, 6.163], [4.176, 5.053, 12.098], [2.809, 8.177, 13.855], [0.691, 8.295, 10.216], [1.202, 10.078, 6.256], [2.55, 5.073, 8.337], [4.798, 6.534, 8.48], [0.715, 5.801, 11.416], [6.668, 3.945, 10.609], [6.364, 1.635, 6.192], [2.76, 4.451, 12.562], [6.475, 1.238, 7.774], [8.043, 3.209, 10.928], [3.366, 1.736, 6.546], [7.773, 1.135, 8.758], [0.888, 9.844, 7.847], [1.479, 7.214, 11.136], [8.456, 7.984, 7.424], [6.737, 3.186, 5.947], [4.319, 4.803, 10.479], [7.268, 0.045, 9.876], [1.851, 8.677, 5.663], [4.421, 3.154, 19.7], [4.363, 1.477, 23.709], [4.363, 8.244, 18.666], [7.519, 2.621, 20.048], [9.224, 5.112, 18.809], [2.612, 0.329, 24.134], [5.614, 4.636, 15.788], [4.361, 6.633, 12.387], [2.61, 9.395, 22.606], [6.115, 9.393, 22.604], [1.947, 3.962, 15.178], [4.362, 2.73, 22.128], [3.486, 1.882, 13.438], [6.115, 8.02, 24.074], [9.613, 8.019, 24.086], [7.874, 7.982, 22.123], [5.881, 1.474, 20.007], [2.61, 5.581, 24.135], [2.646, 6.331, 17.46], [4.363, 0.006, 22.319], [9.61, 4.139, 22.61], [7.862, 5.258, 22.315], [6.114, 0.328, 24.132], [5.281, 1.625, 15.282], [1.025, 8.16, 19.958], [4.362, 6.728, 23.706], [1.744, 2.96, 13.418], [0.854, 7.982, 22.123], [7.865, 2.732, 22.126], [4.229, 5.221, 19.271], [9.303, 4.032, 20.437], [3.256, 1.49, 19.46], [0.862, 0.009, 22.317], [2.609, 4.141, 22.613], [4.361, 5.255, 22.32], [1.176, 2.936, 16.81], [6.139, 3.997, 20.567], [6.114, 2.77, 24.081], [1.741, 1.358, 15.497], [7.865, 0.009, 22.314], [7.434, 1.102, 17.181], [2.448, 9.662, 20.524], [0.861, 2.73, 22.13], [2.608, 8.021, 24.074], [6.112, 5.58, 24.133], [7.865, 1.476, 23.708], [6.112, 4.142, 22.61], [3.505, 0.488, 14.975], [4.364, 7.98, 22.123], [6.189, 9.216, 20.464], [5.241, 2.915, 17.939], [7.804, 8.192, 20.037], [0.546, 1.748, 18.413], [3.872, 10.073, 16.668], [0.244, 6.291, 19.608], [7.864, 6.728, 23.706], [0.283, 4.524, 17.811], [9.608, 2.768, 24.084], [3.003, 8.286, 17.144], [4.68, 6.897, 20.111], [0.859, 6.729, 23.707], [2.426, 3.752, 20.462], [9.609, 5.576, 24.135], [9.613, 9.39, 22.608], [9.612, 0.325, 24.135], [0.86, 5.256, 22.319], [6.412, 2.77, 16.472], [6.737, 6.598, 19.921], [1.41, 8.767, 18.083], [2.029, 5.243, 19.064], [2.612, 2.77, 24.085], [0.862, 1.475, 23.712], [8.612, 7.718, 16.388], [9.698, -0.397, 17.127], [9.898, 8.34, 15.291], [9.163, 1.185, 17.714], [6.884, 5.304, 14.291], [9.674, 8.986, 20.462], [3.515, 5.075, 16.034], [1.411, 1.536, 20.3], [7.577, 3.135, 14.556], [6.51, 7.259, 13.672], [7.19, 8.662, 16.263], [5.676, 2.182, 13.224], [5.382, 4.326, 12.924], [4.476, -0.174, 19.609], [2.603, 6.862, 20.274], [8.766, 7.331, 18.242], [8.838, 1.099, 19.539], [10.568, 10.38, 15.023], [3.108, 7.172, 15.096], [8.013, 3.519, 18.198], [9.741, 2.272, 16.338], [2.757, 3.725, 17.721], [8.282, 6.068, 15.795]]}, "run_times": ["melt and quench of 2 cells with the learned potential PET-MAD, 64 runs (167 atoms): 3,317 to 6,830 s each on 4 vCPUs (AMD EPYC).", "r²SCAN relaxation, 128 runs (167 atoms): 148 to 882 s each on 16 vCPUs (AMD EPYC, Intel Xeon).", "HSE06 single point, 4 runs (167 atoms): 535 to 853 s each on 16 vCPUs (AMD EPYC, Intel Xeon)."]}